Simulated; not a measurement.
{"formula": "K6SbO5Br", "space_group": "F-43m", "property": "relaxed structure and formation energy", "method": {"name": "r²SCAN+rVV10", "program": "dft"}, "notes": ["A learned potential took the relaxation's first steps, and DFT finished it. No distortion of lower symmetry was looked for, except any that an order of spins or orbitals brings, so the crystal may be unstable against one.", "The values with spin–orbit coupling rest on a further run, with no atom moved. All the others leave it out.", "The hull is built from a list of measured and predicted phases of these elements, in the same method. Most of those were relaxed by a learned potential and then loosely by DFT, which in a few left the potential's cell as it was.", "A label such as O1 counts that element's sites, in the structure's order.", "The formation energy is relative to bcc K, rhombohedral Sb, O₂ molecules and solid Br₂.", "Our list of phases has no other structure of this formula, so none was compared.", "The gap in r²SCAN+rVV10 is typically 20 to 30% too narrow, by our tests."], "values": {"formation_energy_eV_per_atom": -1.646, "energy_above_hull_meV_per_atom": 79, "cohesive_energy_eV_per_atom": 3.5, "band_gap_eV": 1.52, "gap_is_direct": false, "least_direct_gap_eV": 1.54, "density_g_per_cm3": 2.67, "volume_Å3_per_atom": 24.66, "magnetic_order": "none", "formation_energy_with_spin_orbit_eV_per_atom": -1.643, "band_gap_with_spin_orbit_eV": 1.51, "least_direct_gap_with_spin_orbit_eV": 1.53, "dimensions_of_bonding": 3, "is_polar": false, "nearest_neighbours_Å": {"Sb–O": 1.88, "K–O": 2.57, "K–Br": 3.84}, "neighbours": {"K": "3 O (1 at 2.57 and 2 at 2.61 Å), 4 K at 3.64 Å, 2 Sb at 3.84 Å and 2 Br at 3.84 Å [distorted KO₃Br₂ trigonal bipyramid]", "Sb": "4 O at 1.88 Å [SbO₄ tetrahedron]", "O1": "6 K at 2.57 Å", "O2": "1 Sb at 1.88 Å and 3 K at 2.61 Å", "Br": "12 K at 3.84 Å"}, "lowest_mixture_of_other_formulas": [{"formula": "K5SbO5", "space_group": "C2/c", "share_of_atoms": 0.846, "formation_energy_eV_per_atom": -1.678, "structure_is_by_analogy": true}, {"formula": "KBr", "space_group": "Fm-3m", "share_of_atoms": 0.154, "formation_energy_eV_per_atom": -1.979, "structure_is_from": "the Materials Project"}], "energy_above_that_mixture_meV_per_atom": 79}, "structure": {"cell": {"a": 10.864}, "sites": [["K", "24f", 0.2366, 0, 0], ["Sb", "4c", 0.25, 0.25, 0.25], ["O", "4a", 0, 0, 0], ["O", "16e", 0.3501, 0.3501, 0.3501], ["Br", "4d", 0.75, 0.75, 0.75]], "relaxed_in": "r²SCAN+rVV10", "before_relaxation": {"source": "a calculated one, made by putting other elements into a structure from the Materials Project or the Crystallography Open Database and relaxing it with the learned potential PET-OMat", "space_group": "F-43m", "cell": {"a": 11.096}, "sites": [["K", "24f", 0.2361, 0, 0], ["Sb", "4c", 0.25, 0.25, 0.25], ["O", "4a", 0, 0, 0], ["O", "16e", 0.3497, 0.3497, 0.3497], ["Br", "4d", 0.75, 0.75, 0.75]]}}, "notes_on_the_results": {"notes": ["No moments survive from a start with parallel spins.", "The band gap is indirect, from L to Γ. The least direct gap lies at Γ."], "on_the_method": {"known_error": "On compounds with a large volume per atom in our tests, it missed measured formation enthalpies by 0.06 eV per atom and volumes by 1.7% on average. Its competing phases and elements may have used any of our builds. Put on one zero, their energies agreed within 0.13 meV per atom in nine of ten, but about one magnetic run in fifty ended in another state."}}, "run_times": {"relaxation_and_ground_state": ["The learned potential PET-MAD, first guess at the structure, which DFT may not use (13 atoms): 15 s on 4 vCPUs (AMD EPYC).", "r²SCAN+rVV10 single point, 2 runs (13 atoms, 3×3×3 k-mesh): 7 s and 14 s (spin-polarised) on 4 vCPUs (Intel Xeon).", "r²SCAN+rVV10 relaxation (13 atoms, 3×3×3 k-mesh, 5 steps): 15 s on 4 vCPUs (Intel Xeon).", "r²SCAN+rVV10 relaxation (13 atoms, 5×5×5 k-mesh, 2 steps): 6 s on 16 vCPUs (AMD EPYC).", "r²SCAN+rVV10 single point with band energies, 2 runs (13 atoms, 3×3×3 k-mesh): 12 s (bands at 13 k-points) and 14 s (bands at 21 k-points) on 4 vCPUs (Intel Xeon).", "r²SCAN+rVV10+SOC single point with band energies (13 atoms, 3×3×3 k-mesh, bands at 8 k-points): 14 s on 16 vCPUs (Intel Xeon).", "Together these used 10 vCPU-minutes."]}}